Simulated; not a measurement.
{"material": "amorphous In₈₈Sn₁₂ oxide", "nominal_atomic_percent": {"In": 34.38, "O": 60.94, "Sn": 4.69}, "how_its_cells_were_made": "The learned potential PET-MAD-S 1.6 cooled 6 melts of about 99 atoms (starting temperature 3200 to 3500 K) at 70 to 660 K/ps, with its pressure corrected to DFT's, to 45% of their starting temperature, and then to 300 K in a few ps. VASP, in r²SCAN+rVV10 without spin, then relaxed each glass's atoms and volume at 0 K. Springs kept the hot anions from pairing. So fast a quench leaves more disorder than a real glass has, and the composition may really crystallise or unmix.", "cell": "Number 2 of 6. One cell's values scatter about the glass's.", "atoms_in_the_cell": {"In": 34, "O": 59, "Sn": 4}, "structure": {"method": "A learned potential's quench, last relaxed in r²SCAN+rVV10 by our DFT code.", "cubic_cell_side_angstrom": 10.921, "positions_angstrom": {"In": [[3.74, 10.34, 0.59], [1.43, 5.12, 1.65], [4.7, 6.44, 5.46], [9.95, 5.6, 4.62], [6.94, 2.33, 8.69], [9.77, 3.28, 2.32], [10.14, 5.24, 10.0], [6.88, 2.05, 1.17], [6.63, 9.87, 2.22], [2.48, 8.84, 7.1], [9.89, 8.01, 1.74], [6.97, 3.53, 4.4], [5.57, 9.07, 7.37], [4.78, 6.82, 9.48], [4.08, 7.15, 1.84], [9.81, 2.9, 7.14], [8.46, 8.09, 9.7], [7.01, 6.18, 2.33], [3.88, 2.79, 2.49], [3.88, 3.52, 10.05], [10.7, 10.74, 7.3], [6.95, 0.64, 5.85], [4.25, 3.21, 6.12], [7.8, 8.52, 4.85], [1.59, 1.72, 4.85], [1.2, 0.22, 2.05], [6.39, 10.45, 9.9], [4.04, 9.97, 4.32], [9.53, 0.56, 3.87], [7.61, 5.71, 7.07], [1.4, 7.65, 4.35], [9.29, 10.81, 0.47], [1.93, 5.42, 7.68], [1.39, 8.15, 10.42]], "O": [[3.0, 3.1, 4.28], [9.31, 6.53, 8.48], [6.39, 8.38, 9.2], [10.21, 8.85, 10.75], [9.17, 4.56, 6.22], [1.71, 10.46, 8.23], [0.08, 3.75, 0.41], [4.8, 2.37, 8.16], [3.55, 7.83, 10.83], [5.86, 3.24, 2.57], [5.64, 0.31, 0.87], [8.15, 3.74, 1.06], [0.45, 4.08, 8.56], [7.83, 2.26, 6.87], [5.59, 1.97, 5.07], [1.23, 7.43, 8.41], [10.68, 1.33, 5.85], [0.24, 1.75, 3.12], [4.06, 7.62, 7.65], [0.68, 6.27, 6.03], [4.57, 9.19, 2.3], [10.46, 7.38, 3.57], [6.38, 7.6, 6.13], [2.28, 6.71, 2.69], [6.38, 5.62, 8.79], [8.16, 5.14, 3.59], [2.53, 2.04, 6.73], [7.83, 8.13, 2.77], [6.06, 4.74, 5.88], [4.28, 10.53, 9.45], [2.49, 2.0, 9.67], [0.43, 6.48, 0.38], [5.92, 3.24, 10.46], [10.31, 1.49, 8.58], [0.17, 4.58, 3.19], [3.29, 5.28, 9.26], [3.19, 4.17, 1.06], [8.06, 0.57, 2.17], [6.62, 10.82, 7.78], [4.01, 10.37, 6.58], [7.69, 9.39, 0.33], [0.61, 8.99, 6.05], [0.06, 1.01, 0.36], [8.67, 2.48, 3.97], [10.27, 10.04, 2.41], [8.94, 7.14, 5.88], [8.52, 6.37, 0.22], [5.79, 6.07, 0.62], [8.66, 10.35, 5.38], [1.86, 9.56, 0.89], [3.34, 5.09, 6.25], [3.04, 1.15, 1.58], [7.78, 1.12, 10.23], [8.46, 3.96, 9.17], [9.53, 9.19, 8.05], [3.27, 8.12, 5.1], [5.26, 6.47, 3.43], [6.15, 10.04, 4.41], [2.16, 10.74, 4.03]], "Sn": [[0.56, 2.36, 9.92], [10.44, 7.61, 7.15], [7.19, 4.87, 10.51], [3.33, 0.82, 8.11]]}}, "density": {"method": "The volume that VASP's r²SCAN+rVV10 gave after the learned potential's quench.", "known_error": "It was 4% from the measured density (root mean square) in 45 oxide glasses and dense films.", "g_per_cm3": 6.79}, "thermal_conductivity": {"method": "Calculated by the harmonic theory of Allen and Feldman, in r²SCAN+rVV10 without spin, by our plane-wave PAW DFT code. That relaxed the cell's atoms again at its volume, to 0.003 eV/Å, and found its force constants by perturbation theory, at 500 eV and Γ. They were interpolated to 4×4×4 wavevectors, with the long-ranged forces of the Born charges. A mode's diffusivity sums its couplings to the others by the heat flux, and we gave that sum's delta function a Gaussian's standard deviation of 1 meV, which is four spacings of the lower half of the modes. The modes have Bose–Einstein statistics, and the structure is frozen at every temperature. Anharmonicity, the long free paths of sound waves, any electrons' heat and a film's interfaces are left out.", "known_error": "It usually reads low, and it failed its check on films. For about 55 bulk oxide glasses at room temperature, it gave a median 0.8 of the measured value, and 0.65 to 1.1 for eight in ten. About a quarter of those were measured as diffusivities, which we multiplied by our own heat capacities. For 19 oxide and nitride films the median was 0.8 too, but that range was 0.5 to 1.6, and it predicted the changes between one laboratory's films no better than assuming none. In–Zn and In–Ga–Zn oxides read 0.45 to 0.75, and no oxide of Hf or Zr could be checked. Other temperatures are nearly unchecked, and the cold values can be much lower still, as Si₃N₄'s was at 100 K.", "at_300_k_w_per_m_k": 0.776, "along_x_y_and_z_at_300_k_w_per_m_k": [0.816, 0.764, 0.749], "by_temperature_w_per_m_k": {"100 K": 0.446, "150 K": 0.579, "200 K": 0.671, "250 K": 0.733, "300 K": 0.776, "400 K": 0.828, "500 K": 0.856, "600 K": 0.872}}, "dielectric_response": {"method": "Perturbation theory in r²SCAN+rVV10 by our DFT code, on a shifted 2×2×2 mesh, with the ions' part from the harmonic modes at Γ. One soft mode can dominate that part in a cell.", "known_error": "These weren't themselves checked against measurements. In 356 oxide cells both constants were a median 2% above those of a method in VASP, whose static constant erred by about 25% against measured oxides. That one was 1.6 to 1.8 times too high for five of nine films with much La or Zr, and only 0.4 to 0.6 of the four highest measured constants, those of Nb₂O₅, SrTa₂O₆, LaLuO₃ and a bismuth borate.", "electronic_dielectric_constant": 4.48, "static_dielectric_constant": 16.9, "mean_born_charges_e": {"In": 3.25, "O": -2.14, "Sn": 3.97}}, "notes_on_the_results": {"remarks": ["3 of the 6 melts showed Bragg peaks at first, and ended amorphous only when cooled again, faster."]}, "run_times": ["r²SCAN+rVV10 relaxation, perturbation theory with a field and Allen–Feldman sums in our DFT code (97 atoms): 526 s on 16 vCPUs (AMD EPYC)."]}